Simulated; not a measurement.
{"formula": "ScGeSe", "space_group": "P4/nmm", "property": "electron–phonon coupling and superconductivity", "method": {"name": "Harmonic phonons and their coupling to the electrons by linear response in r²SCAN, without spin–orbit coupling, and then the isotropic Eliashberg equations, with an assumed μ* of 0.13, the conventional value (arXiv:cond-mat/9604124), which we take at the phonons' root mean square energy", "program": "dft", "known_error": "In our tests on 39 superconductors it gave 0.3 to 5.5 times the measured transition temperature, and typically 1.3 times, on 20 its λ was typically 1.5 times the value inferred from experiment, and a few metals that hardly superconduct, or don't, got transitions of up to 12 K."}, "notes": ["The mesh of phonons stands for a supercell 11 Å wide. The electrons' smearing of 0.4 eV, with which the phonons were calculated, can hide a weak charge-density wave. For the sums over the Fermi surface, the phonons and their coupling were interpolated onto a much denser mesh.", "With an eighth of the points on the mesh for the Fermi surface, λ comes out within 1%, and the transition within 0.1 K. The full mesh's density of states is within 3% of the converged one. The phonons' own mesh wasn't refined. At q = (0.5, 0, 0), q = (0.5, 0, 0.5), q = (0.5, 0.5, 0) and q = (0.5, 0.5, 0.5) in the reciprocal axes of the cell that is given, where a distortion would double the primitive cell, the phonons are merely interpolated, so an instability there could be missed.", "Our own script gets the gap at 0 K, which is Δ and not 2Δ, from the isotropic transition by Mitrović's fit, the coherence length from that gap, and the penetration depth from λ and the plasma energy, as means over directions for a crystal without defects."], "caution": "Some of these results are doubtful; see the notes after them.", "structure": {"origin_choice": 2, "cell": {"a": 3.699, "c": 8.605}, "sites": [["Sc", "2c", 0.25, 0.25, 0.2817], ["Ge", "2a", 0.75, 0.25, 0], ["Se", "2c", 0.25, 0.25, 0.6235]], "relaxed_in": "r²SCAN", "starting_structure": "a calculated one from the Alexandria database"}, "values": {"electron_phonon_coupling_lambda": 0.57, "lambda_by_the_element_that_moves": {"Sc": 0.14, "Ge": 0.29, "Se": 0.15}, "three_lowest_branches_share_of_lambda_percent": 33, "most_strongly_coupled_share_of_the_zone_that_gives_half_of_lambda_percent": 43, "superconducting_temperature_K": 2.2, "superconducting_temperature_at_other_mu_star_K": {"0.10": 3.3, "0.16": 1.3}, "superconducting_temperature_anisotropic_K": 2.8, "superconducting_temperature_by_mcmillans_formula_K": 2.4, "superconducting_temperature_by_allen_and_dynes_formula_K": 2.4, "superconducting_gap_meV": 0.33, "gap_spread_percent": 110, "london_penetration_depth_nm": 46, "coherence_length_nm": 330, "sommerfeld_coefficient_with_phonon_enhancement_mJ_per_K2_per_mol_of_formula_units": 3.5, "states_of_both_spins_at_fermi_level_per_eV_per_atom": 0.32, "plasma_energy_eV": 5.4, "root_mean_square_fermi_speed_1e6_m_per_s": 0.83, "coupling_weighted_logarithmic_mean_phonon_energy_meV": 16, "coupling_weighted_root_mean_square_phonon_energy_meV": 18, "lambda_times_mean_square_phonon_energy_meV2": 180, "phonon_energy_below_which_half_of_lambda_lies_meV": 16, "highest_phonon_energy_meV": 32}, "ground_state": {"method": "r²SCAN", "program": "dft", "energy_above_hull_meV_per_atom": 140, "magnetic_order": "none"}, "notes_on_the_results": {"notes": ["The density of states is averaged over much less than 0.1 eV, and a mean over that range differs from it.", "The anisotropic transition temperature is from equations that let the gap vary over the Fermi surface, and follow the density of states away from the Fermi level. At a quarter of that temperature, the middle 90% of the states at the Fermi level have gaps of 0.10 to 0.52 meV, a spread of 111% of their mean."]}, "run_times": {"this_property": ["r²SCAN single point, 2 runs (6 atoms): 6 s (72 k-points) and 13 s (726 k-points) on 4 vCPUs (Intel Xeon).", "r²SCAN relaxation (6 atoms, 294 k-points, 4 steps): 12 s on 4 vCPUs (Intel Xeon).", "r²SCAN DFPT electron–phonon coupling with its ground state, Boltzmann resistivity and Eliashberg equations (6 atoms, 486 k-points, 18-point q-mesh, 9,216-point fine k- and q-mesh): 14 min on 60 vCPUs (Intel Xeon).", "Together these used 14 vCPU-hours."]}}